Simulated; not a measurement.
{"fragment": "WO2Cl2", "formula": "WO2Cl2", "covered_by": "I*, 7 in the cell, or 5.6 a nm²", "face": "tetragonal WSi₂(112)", "about": "Part of a network of reactions for the thermal atomic layer deposition of WSi2 on itself. The slab was cut from the crystal at rev-vdW-DF2's lattice (a = 3.226, c = 7.858 Å), and is 8.4 Å thick, with its lowest 57% of atoms held and Si outermost. In rev-vdW-DF2 it had the lowest surface energy of 19 endings of 9 low-index faces that aren't polar, each in its smallest cell, at chemical potentials midway between those of the film's equilibria with its two neighbouring solids. In rev-vdW-DF2's tests of this slab with Cl, CO and an adatom, a finer k-mesh than the energies' moved an energy of adsorption by up to 0.005 eV (0.3%), a wider cell (where the site was the same) by 0.04 eV (2.4%), and more held layers by 0.09 eV (5.5%), where the percentages are of those energies' mean size. Its outer atoms shift off their symmetric places, in patterns that lie within 0.02 eV a cell of one another. The film is taken to be this form of the crystal, though it may grow in another, or be amorphous.", "method": "Plane-wave PAW DFT in our DFT code. rev-vdW-DF2 made the structures and vibrations, from starts that learned potentials proposed, and r²SCAN+rVV10, optB88-vdW and RPBE are single points on those structures. optB88-vdW is close kin to rev-vdW-DF2, so their agreement shows little. RPBE has no dispersion, so it binds large fragments too weakly, to the slab and to each other. A star marks what is adsorbed. Energies are electronic, with no zero-point energy unless they say so. PET-MAD ran with D3 dispersion. The slab is W24Si60, with its lowest 48 atoms held, in a cell of 1.24 nm² by 27.5 Å, with a dipole correction. Its k-mesh is 2×2 shifted for structures and 3×3 for energies, which are extrapolated from a Gaussian smearing of 0.2 eV. Each energy had a search for lower electronic states. rev-vdW-DF2's also tested for a magnet, and the other methods have spin only where it found one. In a bond or a structure the slab's atoms are marked (s) and the layer's (l), and z is from the slab's highest atom under the layer alone. Atoms count as bonded within 1.22 times the sum of their covalent radii plus 0.1 Å, and hollows of different stacking aren't told apart. Wavenumbers are with the slab held still, so by the reduced mass the stretch of a bond to one of its atoms is too low, by up to about half where that atom is much the lighter. The layer is held still too, so the stretch of a heavy atom's bond to one of its light atoms can be several times too low. The layer's copies are spectators, and whatever the equation names is added to them. Every structure has that same count, which stay whole on the slab but are arranged anew, and its energy is taken against the layer alone, as its own search arranged it, which needn't be the lowest way. What is added can squeeze the spectators into the rest of a small cell, which can cost more than on a wide face at this coverage. Only a metal atom that is added, bare or in a complex, may bond to spectators, and not if one of its ligands is their like. Any other bond to one counts as another species, and so as another step. Whether such a layer would form, or last at a process's temperature, isn't tested here.", "the_layer_alone_in_rev-vdW-DF2": {"copies_by_their_bonds": {"I to 1 Si": 6, "I to 2 Si and 1 W": 1}, "it_rebuilds_the_face": "It moves atoms of the slab by up to about 1.4 Å."}, "known_errors": ["Against 9 binding energies of H, O and small molecules on Ru, Rh and Ir, derived from measurements, the mean absolute error was 0.33 eV (29% of the mean size) in rev-vdW-DF2, 0.49 (43%) in r²SCAN+rVV10, 0.33 (29%) in optB88-vdW and 0.29 (25%) in RPBE. In rev-vdW-DF2, all of them were too strong. RPBE's error is mostly that of NH₃ and two alkanes, which it binds too weakly or not at all. In rev-vdW-DF2, 7 differences between them of over 0.2 eV (0.61 on average) were 25% off, and 100% had the right sign. So rev-vdW-DF2 missed our pass mark (0.2 eV and 25%, with differences under 50% off and 85% right in sign). Trends between faces are barely tested. No measured case had a halogen, a precursor or a large ligand, or was on Mo or a compound.", "In all 26 whole reactions that were checked against tabulated enthalpies (of metal halides, carbonyls and RuO₄), all four methods put the way from the gaseous precursor to the film too far uphill, by a mean 1.6 to 1.9 eV a molecule (47% to 57% of the mean size). Their spread doesn't show this error, and how it's shared among the steps is unknown.", "That check is of clean faces. Among spectators only two values were checked, water's binding among O on Ru and CO's barrier to burning among O on Rh (with 0.44 of a layer, against the measured 0.5), and the mean absolute error was 0.18 eV (20% of the mean size) in rev-vdW-DF2, 0.33 (37%) in r²SCAN+rVV10, 0.18 (21%) in optB88-vdW and 0.27 (30%) in RPBE. These are too few for a pass.", "A lower arrangement may exist. A fragment that is no step's reactant has seldom had such a start.", "Of 161 random states and tops on covered faces, a search twice as long from another seed found one lower by over 0.1 eV for 29 (18%), by 1.12 eV at most, and only a higher one for 25. It found one for 1 of the 2 that had none.", "In 14 random cases with no spin in the narrower cells, VASP's r²SCAN+rVV10 gave the saddles' heights over their two ends within 0.008 eV of this program's on average (1.0% of their mean size), and 0.04 eV at worst."], "search": "The learned potential PET-MAD relaxed 112 starts, and then 128 changes to the lowest. The starts brought the free molecule down onto the layer or into a hole in it, or took its poses from the clean face, so a lower form may lie behind a barrier. Some were set aside, as two spectators came within bonding distance (5 starts); one of the slab's atoms left its site (4 starts); a spectator rose out of contact with the slab (2 starts). Another learned potential relaxed the lowest again. DFT relaxed 7 of the proposed structures. The given state is from one that was taken from the path of a step.", "reaction": "WO2Cl2(g) → WO2Cl2*", "its_energy_eV": {"covered": {"rev-vdW-DF2": -1.25, "r²SCAN+rVV10": -1.68, "optB88-vdW": -1.22, "RPBE": 1.46, "range": "3.14 eV, 224% of their mean size (0.46 eV without RPBE)", "signs": "differ, but only by RPBE's"}, "clean": {"rev-vdW-DF2": -2.94, "r²SCAN+rVV10": -3.32, "optB88-vdW": -2.98, "RPBE": -1.45}}, "rise_from_the_clean_face_eV": {"rev-vdW-DF2": 1.69, "r²SCAN+rVV10": 1.64, "optB88-vdW": 1.75, "RPBE": 2.91, "range": "1.27 eV, 64% of their mean size (0.11 eV without RPBE)", "signs": "agree"}, "entrance": {"about": "A rough estimate of what it costs to get through the layer. PET-MAD pressed the molecule through the layer onto the slab and lifted it off in several ways, and DFT relaxed only the highest point of the lowest one or two, with the height of its centre held and springs that keep its bonds from stretching far, which can raise it. A point whose layer then moved by over 0.8 Å is passed over, so the easiest way in may be lower. It lay 1.7 Å from the slab. That is no saddle, it includes any rearranging of the layer, and the factor has no entropy. In rev-vdW-DF2 it takes 1.1 eV/Å to hold it there, so it's on a steep slope, and the top lies elsewhere. The layer moved by up to 0.6 Å in that relaxation, so a point further in may lie higher.", "above_the_free_molecule_eV": {"rev-vdW-DF2": 0.56, "r²SCAN+rVV10": 0.39, "optB88-vdW": 0.67, "RPBE": 3.08, "range": "2.69 eV, 229% of their mean size (0.28 eV without RPBE)", "signs": "agree"}, "°C": [200, 300, 400], "log10_Boltzmann_factor": {"rev-vdW-DF2": [-6.0, -4.9, -4.2], "r²SCAN+rVV10": [-4.2, -3.4, -2.9], "optB88-vdW": [-7.2, -5.9, -5.0], "RPBE": [-32.8, -27.1, -23.1], "range": [28.6, 23.7, 20.2], "range_without_RPBE": [3.0, 2.5, 2.1]}}, "in_rev-vdW-DF2": {"bonded": "W to 5 Si and 2 W; Cl to 1 Si; O to 1 Si and 1 W; O to 2 Si", "bonded_on_the_clean_face": "W to 3 Si and 1 W; O to 1 Si (×2)", "bonds_to_the_slab_Å": {"W1–Si(s)": [2.54, 2.55, 2.65, 2.74, 2.99], "W1–W(s)": [3.04, 3.14], "Cl3–Si(s)": [2.2], "O4–Si(s)": [1.76], "O4–W(s)": [2.1], "O5–Si(s)": [1.78, 1.79]}, "own_bonds_Å": {"W1–Cl2": 2.36, "W1–Cl3": 2.58, "W1–O4": 2.06, "W1–O5": 2.11}, "bader_charge_e": -2.73, "bader_charges_e": {"W1": 1.25, "Cl2": -0.54, "Cl3": -0.63, "O4": -1.31, "O5": -1.5}, "work_function_eV": {"the_layer_alone": 5.09, "with_it": 5.08}, "to_the_nearest_spectators_Å": ["O5–I(l) 3.31", "Cl3–I(l) 3.44", "Cl3–I(l) 3.53"], "structure_Å": "W1 0.00 0.00 0.35; Cl2 0.91 1.23 2.15; Cl3 0.63 -2.02 1.82; O4 -1.59 1.29 0.11; O5 -1.80 -0.99 0.82; Si(s) -0.12 -0.05 -2.18; W(s) 2.27 -0.78 -1.52; W(s) -0.85 2.36 -1.54; Si(s) -1.75 -1.77 -0.79; Si(s) 1.61 1.67 -0.92; Si(s) 0.68 -2.36 -0.35; Si(s) -2.98 0.25 0.35; I(l) -3.89 0.90 2.55; I(l) 3.84 -1.35 2.85; I(l) 1.29 -5.47 2.18"}, "doubts": ["Some of these results are doubtful; see the notes after them."], "notes_on_the_results": {"doubts": ["WO2Cl2*, with the layer, moves an atom of the slab by about 1.63 Å, so it doesn't simply lie on the face as that was cut.", "In rev-vdW-DF2 2 of 7 starts of WO2Cl2* didn't stay as they were. The lowest of those became WO2Cl* + Cl*, 0.07 eV above the given state, which may be short-lived.", "On PET-MAD 13 of 112 starts of WO2Cl2* on the clean face broke up, so it may split as it lands. Its state is only the lowest that stayed whole."]}, "run_times": ["a search for a fragment's layers with the learned potential PET-MAD (102 atoms): 2,948 s on 16 vCPUs (AMD EPYC).", "anneals by molecular dynamics, and relaxations with a learned potential, and not DFT (91 atoms): 115 s on one shared H100.", "relaxations with a learned potential, and not DFT, 2 runs (91 to 96 atoms): 1 s each on one shared H100.", "rev-vdW-DF2 relaxation of a slab in our DFT code, 12 runs (91 to 96 atoms): 81 to 692 s each on 16 vCPUs (AMD EPYC, Intel Xeon).", "rev-vdW-DF2 single point on a slab in our DFT code, with a search for lower electronic states, 9 runs (91 to 96 atoms): 22 to 774 s each on 16 vCPUs (AMD EPYC, Intel Xeon).", "a search for a fragment's poses with the learned potential PET-MAD (89 atoms): 1,208 s on 16 vCPUs (AMD EPYC).", "a search for a fragment's poses among spectators with the learned potential PET-MAD (96 atoms): 1,495 s on 16 vCPUs (AMD EPYC).", "r²SCAN+rVV10 single point on a slab in our DFT code, with a search for lower electronic states, 5 runs (91 to 96 atoms): 123 to 327 s each on 16 vCPUs (AMD EPYC, Intel Xeon).", "optB88-vdW single point on a slab in our DFT code, with a search for lower electronic states, 5 runs (91 to 96 atoms): 58 to 163 s each on 16 vCPUs (Intel Xeon).", "RPBE single point on a slab in our DFT code, with a search for lower electronic states, 5 runs (91 to 96 atoms): 43 to 88 s each on 16 vCPUs (AMD EPYC, Intel Xeon).", "rev-vdW-DF2 force constants of an adsorbate by finite differences in our DFT code (96 atoms): 1,050 s on 16 vCPUs (Intel Xeon).", "rev-vdW-DF2 relaxation with a molecule's height held in our DFT code, with the learned potential PET-MAD choosing the steps, 2 runs (96 atoms): 117 to 241 s each on 16 vCPUs (AMD EPYC)."]}